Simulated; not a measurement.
{"title": "Selective deposition: the packing of a layer of EtI [iodoethane] on bare Mo(110)", "series": [{"series": "Selective deposition: a layer of EtI [iodoethane] on each surface", "what_changes": "the surface"}, {"series": "Selective deposition: a layer of each inhibitor on bare Mo(110)", "what_changes": "the inhibitor"}], "layer": "a layer of C₂H₅ and I from EtI, held by C–Mo bonds", "equation": "EtI → C₂H₅* + I*", "notation": "A star marks what is bound to the surface. The bonds to the face that are named or listed are only those of each molecule's largest fragment.", "method": {"slab": "The slab was cut from the bulk crystal, with 4 atomic layers. The lowest 2 are held at the bulk's places. Its pattern was then repeated in a wider cell. For this record DFT relaxed all but the 44 held atoms of the slab's 88 (Mo₈₈), in a periodic cell of 12.96 by 13.34 Å at 117° (1.54 nm²) that is 22.5 Å high.", "dft": "Plane-wave PAW DFT, with a cutoff of 510 eV (around which the plane waves fade out), a 2×2 mesh of k-points shifted from Γ by 0.5 and 0.5 of a step, Gaussian smearing of 0.2 eV and a dipole correction. Each gas is one molecule in a box, at the same cutoff. Structures were converged on r²SCAN+rVV10's own forces, nearly always to 0.04 eV/Å, and to 0.1 unless a doubt says otherwise, by our optimiser, in which a learned potential only chooses the next point. Each energy is then a single point with a search for lower electronic states, magnetic ones included. The values in optB88-vdW, rev-vdW-DF2 and RPBE are such single points on r²SCAN+rVV10's structures, and not those methods' own minima or saddles. RPBE has no dispersion term, so can put a state that dispersion binds, as it does a large adsorbed molecule, far too high.", "form": "Its form is the product of a first reaction on the clean face: scission of its C–I bond. Our rule on r²SCAN+rVV10's rates picked it as the likeliest to last, of the forms that were calculated.", "search": "Molecules were added one at a time, from 501 starts in all, which the potential PET-MAD (PET-MAD-S 1.6, learned from r²SCAN without spin), with D3(BJ) added, relaxed and ranked. The molecules could change their sites, and evenly spaced starts were tried too. The best were also annealed from 450 K with a second learned potential. At each listed coverage DFT took a few steps from the best few of each search, and relaxed the lowest. A lower packing may exist.", "lower_forms": "In r²SCAN+rVV10, the search for a precursor's reactions on this layer found the layer with a hole 0.14 eV lower. DFT relaxed each such form, in which molecules or protons have moved. The energies below are the lowest forms', but the structures, their other properties and the run times are the first search's. RPBE wasn't run on all those forms, so some energies lack it."}, "known_errors": ["This method's transition states missed our check against measurements: r²SCAN+rVV10 put 18 of 19, mostly of small molecules on silicon and metals, lower against the gas than experiments do, and was off by 0.38 eV on average (76% of their mean size, or 3.7 decades in a rate at 250 °C), and rev-vdW-DF2 by 0.30 eV (59%). A second check judged r²SCAN+rVV10's mean errors by pass marks that we fixed beforehand. Its measurements are mostly of small molecules, and its desorptions mostly of weakly bound ones, near 200 K. The 55 free-energy barriers to desorption from metals were 22% off, mostly too high, which passes, but is no better than guessing one value for all (rev-vdW-DF2 was 30% off, mostly too low, and misses). Without Au and Ag r²SCAN+rVV10's error is 32%, which would miss. The 31 on bare oxides and graphite were 18% off, which passes (rev-vdW-DF2 was 29% off, and misses). The 20 prefactors of desorption were 1.5 decades off, mostly too high, which only just passes, but is no better than guessing one value for all. The 16 free-energy barriers to a first reaction on metals were 26% off, mostly too low, which misses (rev-vdW-DF2 was 26% off, mostly too low, and misses). The 14 free-energy barriers to a layer's decomposition on metals were 51% off, mostly too high, which misses, and is no better than guessing one value for all (rev-vdW-DF2 was 50% off, and misses). The worst was four times too high, in a perfect layer that left its fragments no free site, and 3 more layers gave no value. The 10 chances that a precursor reacts at a collision were 4.2 decades off, too high in 8, which misses, and is no better than guessing one value for all (rev-vdW-DF2 was 4.0 decades off, too high in 8, and misses). About half of those references are our estimates from the dose that saturates a face, whereas the calculation is for its best site. The 12 chances that H₂ or CH₄ reacts at a collision with a metal were 1.6 decades off, too high in 12, which passes (rev-vdW-DF2 was 1.0 decades off, too high in 10, and passes). The 43 full layers' densities were 27% off, which misses. On metals the outcome was right for 42 of 43 molecules that react on heating, and 18 of 27 that leave whole, which misses. Another 5 of its slowest cases hadn't ended. No rate was checked for a precursor of Mo, Ru or Hf, on a native oxide, or for any precursor on a layer.", "Of 30 random early layers that were searched again, twice as hard and from another seed, 28 (nine on conductors) were compared in r²SCAN+rVV10, as the other two had since been given another form. The full layer's count changed in 10 (36%), by one molecule in seven and by two in three, so its density is rough. At the same coverage the mean energy of adding moved by 0.05 eV on average (4% of its mean size), either way. The first molecule's moved by over 0.1 eV in five, and by 0.69 eV (32%) at most.", "Every molecule takes one form, that of the first on the clean face, and counts only if it lies about as close to the face as that. Later reactions, such as further bonds to the face or cross-links, are left out, as are the barriers to adding each molecule. The cell holds a whole number of molecules, so the density comes in steps of 0.65 per nm². A real layer has disorder and gaps that so small a cell can't show.", "Energies are electronic ones, extrapolated to no smearing, with no zero-point, thermal or entropy terms and no spin–orbit coupling. They hold for this slab and coverage, and the slab's size wasn't varied for this case.", "These are calculated steps on ideal slabs, and no forecast of whether or where a film grows, even where the methods agree. A rule that we built on such steps called 22 of 50 published cases of selective deposition rightly (44%), where always saying “no selectivity” gets 25."], "coverages": {"about": "An energy of adding is the equation's, for each molecule that was added since the row before, and is negative where that is favourable. Heights are those of each molecule's top atom above the clean face's four highest heavy atoms. The hidden share and the widest opening (a circle's diameter) are of the molecules' van der Waals spheres, seen from straight above. The spacing is the mean distance to the nearest molecule's foot. Charges are Bader's, for each molecule's largest fragment. All but the energies are r²SCAN+rVV10's.", "in_order": [{"molecules": 0, "per_nm2": 0.0, "dipole_e_Å": 0.1, "work_function_eV": 4.76}, {"molecules": 1, "per_nm2": 0.7, "energy_of_adding_eV": {"r²SCAN+rVV10": -3.95, "rev-vdW-DF2": -3.59, "optB88-vdW": -3.47, "RPBE": -2.3}, "bonds_to_the_face": {"C–Mo": {"for_each_molecule": 4.0, "mean_Å": 2.43}}, "heights_Å": [3.2], "spacing_Å": 13.0, "hidden_share": 0.2, "widest_opening_Å": 9.3, "charge_e": -0.53, "dipole_e_Å": 0.56, "work_function_eV": 4.22}, {"molecules": 2, "per_nm2": 1.3, "bonds_to_the_face": {"C–Mo": {"for_each_molecule": 4.0, "mean_Å": 2.43}}, "heights_Å": [3.2, 3.2], "spacing_Å": 5.2, "hidden_share": 0.4, "widest_opening_Å": 4.6, "charge_e": -0.54, "dipole_e_Å": 0.94, "work_function_eV": 3.75}, {"molecules": 3, "per_nm2": 2.0, "bonds_to_the_face": {"C–Mo": {"for_each_molecule": 4.0, "mean_Å": 2.43}}, "heights_Å": [3.2, 3.3, 3.3], "spacing_Å": 4.3, "hidden_share": 0.6, "widest_opening_Å": 3.3, "charge_e": -0.56, "dipole_e_Å": 1.12, "work_function_eV": 3.53}, {"molecules": 4, "per_nm2": 2.6, "is": "the full layer", "bonds_to_the_face": {"C–Mo": {"for_each_molecule": 4.0, "mean_Å": 2.45}}, "heights_Å": [3.3, 3.3, 3.3, 3.6], "spacing_Å": 4.2, "hidden_share": 0.79, "widest_opening_Å": 2.0, "charge_e": -0.55, "dipole_e_Å": 1.18, "work_function_eV": 3.45}, {"molecules": 5, "per_nm2": 3.3, "is": "one more than the full layer", "bonds_to_the_face": {"C–Mo": {"for_each_molecule": 2.8, "mean_Å": 2.41}}, "heights_Å": [3.3, 3.8, 3.9, 4.1, 4.1], "spacing_Å": 3.3, "hidden_share": 0.9, "widest_opening_Å": 1.0, "charge_e": -0.52, "dipole_e_Å": 1.05, "work_function_eV": 3.61}]}, "full_layer": {"criterion": "By our own criterion the layer is full once further molecules would each gain over 1.8 eV less than the first, on average. That includes 0.1 eV, as its first molecule lies deeper than in the separate calculation on the clean face. The rest is, roughly and within bounds of our own, how much more weakly a molecule could bind and still be taken up and stay at 200 °C.", "molecules": 4, "per_nm2": 2.6, "count_by_each_method_among_the_listed_coverages": {"r²SCAN+rVV10": 4, "rev-vdW-DF2": 4, "optB88-vdW": 4, "RPBE": 4}}, "values": [{"quantity": "the energy of adding the first molecule", "eV": {"r²SCAN+rVV10": -3.95, "rev-vdW-DF2": -3.59, "optB88-vdW": -3.47, "RPBE": -2.3}, "agreement": "The slab's 3 methods with dispersion agree on the sign, and span 0.48 eV, or 12% of r²SCAN+rVV10's value. RPBE, without dispersion, has the same sign as r²SCAN+rVV10."}, {"quantity": "the mean energy of adding a molecule, up to the full layer", "eV": {"r²SCAN+rVV10": -3.69, "rev-vdW-DF2": -3.35, "optB88-vdW": -3.26, "RPBE": -1.95}, "agreement": "The slab's 3 methods with dispersion agree on the sign, and span 0.43 eV, or 12% of r²SCAN+rVV10's value. RPBE, without dispersion, has the same sign as r²SCAN+rVV10."}], "notes": ["On a 3×3 mesh of k-points, r²SCAN+rVV10 moves the first molecule's energy by -0.01 eV (0%).", "On a 3×3 mesh of k-points, r²SCAN+rVV10 moves the full layer's mean energy by +0.00 eV (0%).", "optB88-vdW's values are less sure, since the program warned of the cell with 5 molecules (density in vacuum).", "rev-vdW-DF2's values are less sure, since the program warned of the cell with 5 molecules (density in vacuum)."], "structure": {"about": "The full layer as r²SCAN+rVV10 relaxed it, in Å, without the hydrogens on carbon. The vacuum lies along +z.", "cell_in_the_plane": [[12.96, 0.0], [-6.1, 11.86]], "molecules": ["C 8.36 3.97 15.30; C 7.42 3.16 14.41; I 2.63 7.53 14.95", "C 6.22 6.67 15.24; C 7.11 7.57 14.40; I 1.60 3.35 15.08", "C -1.41 7.24 15.18; C -1.04 5.99 14.40; I 1.83 -0.70 14.97", "C 10.28 -0.34 15.22; C 11.17 0.62 14.45; I 6.01 -0.53 14.97"], "atoms_of_the_face_that_they_are_bonded_to": "Mo 6.11 6.48 12.68; Mo 4.20 11.34 12.70; Mo 3.84 8.67 12.61; Mo 3.40 5.95 12.59; Mo 7.98 1.65 12.57; Mo 1.50 10.86 12.59; Mo 1.18 8.10 12.55; Mo 0.75 5.40 12.64; Mo 5.73 3.73 12.61; Mo 5.31 1.03 12.60; Mo -1.16 10.20 12.58; Mo -1.57 7.52 12.70; Mo -1.95 4.82 12.58; Mo 3.08 3.29 12.65; Mo 2.70 0.58 12.59; Mo -3.79 9.73 12.58; Mo 8.72 7.04 12.60; Mo 8.40 4.27 12.69; Mo 0.39 2.71 12.60; Mo 0.01 -0.04 12.69; Mo 6.49 9.12 12.61; Mo 10.74 2.15 12.61"}, "run_times": ["search for a layer's packing with the learned potential PET-MAD and D3(BJ), 6 runs (96 to 136 atoms): 202 to 566 s each on 32 vCPUs (AMD EPYC).", "r²SCAN+rVV10 relaxation, with the learned potential PET-MAD choosing the steps, 3 runs (88 to 112 atoms): 86 to 448 s each on 16 vCPUs (AMD EPYC, Intel Xeon).", "r²SCAN+rVV10 single point, with a search for lower electronic states, 11 runs (88 to 128 atoms): 763 to 4,550 s each on 16 vCPUs (AMD EPYC, Intel Xeon).", "anneals by molecular dynamics, and relaxations with a learned potential, and not DFT, 5 runs (96 to 128 atoms): 120 to 132 s each on one shared H100.", "r²SCAN+rVV10 start of a relaxation, with the learned potential PET-MAD choosing the steps, 25 runs (96 to 128 atoms): 100 to 578 s each on 16 vCPUs (AMD EPYC, Intel Xeon).", "r²SCAN+rVV10 relaxation of a molecule in the DFT code, with the learned potential PET-MAD choosing the steps (8 atoms): 34 s on 8 vCPUs (AMD EPYC).", "r²SCAN+rVV10 single point of a molecule in the DFT code, with a search for lower electronic states (8 atoms): 34 s on 8 vCPUs (AMD EPYC).", "search for a layer's weakest molecule with the learned potential PET-MAD and D3(BJ) (120 atoms): 46 s on 16 vCPUs (Intel Xeon).", "rev-vdW-DF2 single point, with a search for lower electronic states, 7 runs (88 to 128 atoms): 428 to 1,101 s each on 16 vCPUs (AMD EPYC, Intel Xeon).", "optB88-vdW single point, with a search for lower electronic states, 7 runs (88 to 128 atoms): 477 to 1,233 s each on 16 vCPUs (AMD EPYC, Intel Xeon).", "RPBE single point, with a search for lower electronic states, 7 runs (88 to 128 atoms): 435 to 805 s each on 16 vCPUs (AMD EPYC, Intel Xeon).", "rev-vdW-DF2 single point of a molecule in the DFT code, with a search for lower electronic states (8 atoms): 21 s on 8 vCPUs (AMD EPYC).", "optB88-vdW single point of a molecule in the DFT code, with a search for lower electronic states (8 atoms): 20 s on 8 vCPUs (AMD EPYC).", "RPBE single point of a molecule in the DFT code, with a search for lower electronic states (8 atoms): 12 s on 8 vCPUs (AMD EPYC)."]}